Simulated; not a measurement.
{"formula": "C12H10N2O3", "space_group": "P-1", "property": "relaxed structure and formation energy", "method": {"name": "r²SCAN+rVV10", "program": "dft", "known_error": "On molecular and organic crystals with hydrogen in our tests, none with a Hubbard U, it put 14 formation energies 0.1 eV per atom below their measured enthalpies, and made volumes 5% too small, on average. Its competing phases and elements may have used any of our builds. Put on one zero, their energies agreed within 0.13 meV per atom in nine of ten, but about one magnetic run in fifty ended in another state."}, "notes": ["The hull is built from a list of measured and predicted phases of these elements, in the same method. Most of those were relaxed by a learned potential and then loosely by DFT, which in a few left the potential's cell as it was.", "The formation energy leaves out zero-point energy, which matters with so much hydrogen.", "The cohesive energy is relative to free atoms, and not to free molecules.", "An organic compound can lie far above the hull and still keep, since its bonds change only over high barriers.", "The groups are judged by their atoms' distances, and leave out bonds to metals.", "A label such as C1 counts that element's sites, in the structure's order.", "The formation energy is relative to graphite, H₂ molecules, O₂ molecules and N₂ molecules.", "Our list of phases has no other structure of this formula, so none was compared.", "In a crystal of molecules, the gap in r²SCAN+rVV10 was typically 35 to 45% narrower than by G₀W₀ in our tests."], "structure": {"cell": {"a": 6.994, "b": 7.575, "c": 10.848, "alpha": 84.3, "beta": 82, "gamma": 62.74}, "sites": [["C", "2i", 0.2019, 0.4769, 0.2197], ["C", "2i", 0.2002, 0.3165, 0.2931], ["C", "2i", 0.2287, 0.0551, 0.7516], ["C", "2i", 0.2314, 0.6467, 0.0144], ["C", "2i", 0.2321, 0.4696, 0.09], ["C", "2i", 0.2314, 0.1456, 0.238], ["C", "2i", 0.2491, 0.0327, 0.6241], ["C", "2i", 0.2647, 0.2978, 0.0356], ["C", "2i", 0.2648, 0.1365, 0.1091], ["C", "2i", 0.2699, 0.7401, 0.8011], ["C", "2i", 0.281, 0.8524, 0.5845], ["C", "2i", 0.2958, 0.7028, 0.6731], ["H", "2i", 0.0762, 0.7792, 0.0295], ["H", "2i", 0.1757, 0.3265, 0.3933], ["H", "2i", 0.1832, 0.6071, 0.2639], ["H", "2i", 0.2069, 0.1934, 0.7858], ["H", "2i", 0.232, 0.0194, 0.295], ["H", "2i", 0.2451, 0.1524, 0.5595], ["H", "2i", 0.2922, 0.2903, 0.9351], ["H", "2i", 0.2906, 0.0046, 0.0641], ["H", "2i", 0.302, 0.8216, 0.4869], ["H", "2i", 0.357, 0.6815, 0.0383], ["O", "2i", 0.2732, 0.5998, 0.8852], ["O", "2i", 0.2771, 0.5119, 0.5287], ["O", "2i", 0.43, 0.3626, 0.695], ["N", "2i", 0.2344, 0.9152, 0.8379], ["N", "2i", 0.3363, 0.5135, 0.6303]], "relaxed_in": "r²SCAN+rVV10", "before_relaxation": {"source": "a measured one from the Crystallography Open Database", "space_group": "P-1", "cell": {"a": 7.374, "b": 7.707, "c": 10.928, "alpha": 83.34, "beta": 82.22, "gamma": 63.27}, "sites": [["C", "2i", 0.2084, 0.474, 0.2161], ["C", "2i", 0.2088, 0.3168, 0.2893], ["C", "2i", 0.225, 0.0521, 0.7495], ["C", "2i", 0.2313, 0.6462, 0.0131], ["C", "2i", 0.2344, 0.4698, 0.0887], ["C", "2i", 0.2362, 0.1519, 0.2371], ["C", "2i", 0.246, 0.0302, 0.6257], ["C", "2i", 0.2629, 0.3038, 0.0372], ["C", "2i", 0.2644, 0.1454, 0.1112], ["C", "2i", 0.2658, 0.7441, 0.801], ["C", "2i", 0.2783, 0.8546, 0.5882], ["C", "2i", 0.2913, 0.7089, 0.6758], ["H", "2i", 0.0992, 0.7568, 0.0271], ["H", "2i", 0.1902, 0.3219, 0.3749], ["H", "2i", 0.1906, 0.5844, 0.2526], ["H", "2i", 0.2048, 0.1712, 0.7746], ["H", "2i", 0.2356, 0.0458, 0.287], ["H", "2i", 0.2385, 0.1318, 0.5683], ["H", "2i", 0.2813, 0.2982, 0.9516], ["H", "2i", 0.2847, 0.0337, 0.0752], ["H", "2i", 0.2913, 0.8347, 0.5045], ["H", "2i", 0.3346, 0.6781, 0.0363], ["O", "2i", 0.2711, 0.6026, 0.8853], ["O", "2i", 0.2717, 0.5193, 0.5366], ["O", "2i", 0.4285, 0.3738, 0.6975], ["N", "2i", 0.2314, 0.9143, 0.8371], ["N", "2i", 0.332, 0.5206, 0.635]]}}, "values": {"formation_energy_eV_per_atom": -0.085, "energy_above_hull_meV_per_atom": 359, "cohesive_energy_eV_per_atom": 5.05, "band_gap_eV": 2.14, "gap_is_direct": true, "least_direct_gap_eV": 2.14, "density_g_per_cm3": 1.51, "volume_Å3_per_atom": 9.36, "magnetic_order": "none", "covalent_groups_of_non_metals_per_formula_unit": {"C12H10N2O3": 1}, "dimensions_of_bonding": 0, "is_polar": false, "nearest_neighbours_Å": {"C–H": 1.08, "O–N": 1.23, "C–O": 1.32, "C–N": 1.33, "C–C": 1.38}, "neighbours": {"C1, C2, C6, C7, C8, C9 and C11": "1 H at 1.08 to 1.09 Å and 2 C at 1.38 to 1.40 Å (C–C–C 118 to 121°)", "C3": "1 H at 1.08 Å, 1 N at 1.33 Å and 1 C at 1.39 Å (N–C–C 124°)", "C4": "2 H at 1.09 Å (108° apart), 1 O at 1.44 Å and 1 C at 1.50 Å (O–C–C 108°)", "C5": "3 C (1 at 1.39, 1 at 1.40 and 1 at 1.50 Å)", "C10": "1 O at 1.32 Å, 1 N at 1.33 Å and 1 C at 1.41 Å", "C12": "2 C at 1.39 and 1.41 Å and 1 N at 1.44 Å", "H1, H2, H3, H4, H5, H6, H7, H8, H9 and H10": "1 C at 1.08 to 1.09 Å", "O1": "2 C at 1.32 and 1.44 Å (118° apart)", "O2 and O3": "1 N at 1.23 Å", "N1": "2 C at 1.33 Å (119° apart)", "N2": "2 O at 1.23 Å (123° apart) and 1 C at 1.44 Å"}, "lowest_mixture_of_other_formulas": [{"formula": "C", "share_of_atoms": 0.426}, {"formula": "(NH4)2CO3·H2O", "space_group": "Pnma", "share_of_atoms": 0.315, "formation_energy_eV_per_atom": -0.855, "structure_is_from": "OQMD"}, {"formula": "NH3·H2O", "space_group": "Pbca", "share_of_atoms": 0.259, "formation_energy_eV_per_atom": -0.675}], "energy_above_that_mixture_meV_per_atom": 359}, "measured": ["Measured at an unlisted temperature: a = 7.374 Å, b = 7.707 Å, c = 10.928 Å, α = 83.34°, β = 82.22° and γ = 63.27° (Cui et al., Acta Crystallographica E, 2005; COD 2205237). The relaxed volume is 7.8% smaller. In the measured cell, the relaxed fractional coordinates put every atom but H within 0.11 Å of its measured place, and every H within 0.26 Å. A measured place of H is often rough, above all where it was found with X-rays, which hardly see H and put it too near the atom that it is bonded to."], "notes_on_the_results": {"notes": ["DFT reaches this structure both by itself and after a learned potential has taken the relaxation's first steps. No distortion of lower symmetry was looked for, except any that an order of spins or orbitals brings, so the crystal may be unstable against one.", "Its volume ends 8% smaller than in the measured structure from which it began. The calculation leaves out thermal and zero-point expansion.", "The strongest bonds, judged by their lengths, form separate C₁₂H₁₀O₃N₂ groups, and the shortest contact between those is H–H at 2.10 Å. Between atoms other than H it is O–N at 2.94 Å.", "No moments survive from a start with parallel spins.", "The band gap is direct, at the zone-boundary point k = (0.5, 0, 0). Here k is in the reciprocal axes of the conventional cell."]}, "run_times": {"relaxation_and_ground_state": ["The learned potential PET-MAD, first guess at the structure, which DFT may not use (54 atoms): 34 s on 4 vCPUs (AMD EPYC).", "r²SCAN+rVV10 single point, 2 runs (54 atoms, 18 k-points, spin-polarised): 11 to 13 s each on 16 vCPUs (AMD EPYC).", "r²SCAN+rVV10 relaxation, 5 runs (54 atoms): from 11 s (24 k-points, 2 steps) to 26 s (18 k-points, 15 steps) on 16 vCPUs (AMD EPYC), summing to 91 s.", "r²SCAN+rVV10 single point with band energies, 2 runs (54 atoms, 24 k-points): 11 s (bands at 15 k-points) and 18 s (bands at 86 k-points) on 16 vCPUs (AMD EPYC).", "Together these used 41 vCPU-minutes."]}}